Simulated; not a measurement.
{"material": "amorphous HfAl₂O₅", "defect": "Rh in place of Al", "method": "These results are calculated by density functional theory, in the hybrid HSE06 unless a key names another functional. The film is modelled by 6 periodic cells, with no surface, which were chosen from 8 for a low energy and a wide gap. First the learned potential PET-MAD-S 1.6 quenched them from the melt at about 70 K/ps, with springs to keep hot anions from pairing. r²SCAN then aged each by keeping whichever of over 100 local disturbances lowered it, and r²SCAN+rVV10 relaxed it to zero stress. Plain r²SCAN then relaxed its atoms once more. Each site is a random Al atom of a cell. The film only relaxes about the defect, and isn't melted or annealed with it, so an impurity that was there during growth may be bonded otherwise. Our plane-wave PAW DFT code relaxed each charge at fixed volume and spin, first in r²SCAN (500 eV) from distorted starts and from the neighbouring charges' structures, and then in HSE06 (450 eV) from the best of those, at the k-point (¼, ¼, ¼), with Γ too for the band edges. Spin–orbit coupling and zero-point motion are left out. Charged cells have Kumagai and Oba's correction, and vertical levels that of Gake et al., both in our own code, with the film's dielectric constants from perturbation theory in r²SCAN, at Γ in one to three of its cells.", "known_error": "In our tests, mostly on vacancies, H and main-group guests in oxides and nitrides, a site's thermodynamic level in HSE06 moved by 0.05 eV in VASP at the same structures (root mean square), by 0.2 in a cell four times as large, and by 0.2 with 60% more starts, which moved a mean of six sites by 0.1. Most hardly moved, and a few by 1 eV or more. Those starts moved HSE06's vertical levels by 0.4 eV, and formation energies in both HSE06 and r²SCAN by 0.2, apart from two sites in Si₃N₄. Where we compared them, HSE06's gaps of such cells lay from about 1.5 eV under measured ones (SiO₂ and AlN) to about 1 over (Nb₂O₅), so whether a level near an edge is in a real film's gap isn't settled.", "check_against_measurements": "In HSE06, eleven vertical levels in amorphous oxides were 0.9 eV from measured absorption, photoemission and detrapping energies (root mean square), which misses our bar of 0.6, though an absorption also has the attraction that these leave out. The error in a change was 1.2 eV, against 2.1 for predicting none. HSE06's thermodynamic levels in two silicate glasses failed against redox potentials in melts: under 80% of pairs were in order, and changes were worse than predicting none. A melt compensates each charge and these cells don't, and the errors follow the defect's charge, by about 1 eV for each unit.", "definitions": "A level is the Fermi level at which two relaxed charges are equal in energy, whatever barrier lies between them. A vertical level keeps the atoms of its first charge, and has no attraction between electron and hole. Each method's edges are its own highest filled and lowest empty levels of the same cell with nothing added. They can be tail states, and they and the film's own traps can lie on the miscoordinated atoms that a fast quench leaves. U is the level at which a charge gains an electron less that at which it loses one. It is given only at sites where every carrier is on or beside the defect, and the spin on the Rh changes in both steps with no bond between anions made or broken, so its mean needn't be the difference of the mean levels. A carrier counts as spread if under about half of it lies in a sphere of 15 atoms' volume. So small a cell can't hold a shallow, hydrogen-like state. A state with no unpaired electron is spin-restricted. Each method has its own state of each charge, which is the lowest that it found, except that one with a spread carrier has to be 0.7 eV lower to count, and one with a carrier trapped elsewhere 0.5 eV. Charges that weren't tried can be lower, as the film itself can trap further carriers. A bond is any contact within 0.45 Å of the covalent radii's sum that no third atom bridges at over 80°. Formation energies have the Fermi level at the method's own valence edge, and exchange atoms with fcc Rh and fcc Al. They leave out what the glass itself gained, where undoing the defect shows a gain. If the Rh held all the change, its formal valence would be the charge plus 3.", "charges_tried": ["+1", "0", "−1", "−2"], "sites": 6, "levels": [{"charges": "+1/0", "above_valence_edge_in_hse06_ev": {"mean": 1.5, "standard_deviation": 0.37, "sites": 6}, "below_conduction_edge_in_hse06_ev": {"mean": 4.23, "standard_deviation": 0.4, "sites": 6}, "above_valence_edge_by_site_in_hse06_ev": [1.97, 0.91, 1.71, 1.34, 1.4, 1.65], "above_valence_edge_in_r2scan_ev": {"mean": 0.9, "standard_deviation": 0.31, "sites": 6}}, {"charges": "0/−1", "above_valence_edge_in_hse06_ev": {"mean": 2.95, "standard_deviation": 0.32, "sites": 6}, "below_conduction_edge_in_hse06_ev": {"mean": 2.78, "standard_deviation": 0.26, "sites": 6}, "above_valence_edge_by_site_in_hse06_ev": [2.84, 3.4, 2.98, 2.54, 3.22, 2.73], "above_valence_edge_in_r2scan_ev": {"mean": 2.25, "standard_deviation": 0.29, "sites": 6}}, {"charges": "−1/−2", "above_valence_edge_in_hse06_ev": {"mean": 4.2, "standard_deviation": 0.53, "sites": 6}, "below_conduction_edge_in_hse06_ev": {"mean": 1.53, "standard_deviation": 0.55, "sites": 6}, "above_valence_edge_by_site_in_hse06_ev": [4.55, 3.7, 3.62, 4.54, 4.89, 3.9], "above_valence_edge_in_r2scan_ev": {"mean": 3.35, "standard_deviation": 0.53, "sites": 6}}], "vertical_levels": [{"from_charge": "+1", "to_charge": "0", "above_valence_edge_in_hse06_ev": {"mean": 2.69, "standard_deviation": 0.38, "sites": 6}, "below_conduction_edge_in_hse06_ev": {"mean": 3.04, "standard_deviation": 0.41, "sites": 6}, "above_valence_edge_by_site_in_hse06_ev": [3.26, 2.17, 2.62, 2.51, 2.57, 3.0]}, {"from_charge": "0", "to_charge": "+1", "above_valence_edge_in_hse06_ev": {"mean": 0.26, "standard_deviation": 0.21, "sites": 6}, "below_conduction_edge_in_hse06_ev": {"mean": 5.47, "standard_deviation": 0.33, "sites": 6}, "above_valence_edge_by_site_in_hse06_ev": [0.36, -0.13, 0.24, 0.21, 0.39, 0.48], "notes_on_hse06": ["At 1 of the 6 sites it lies within the valence band."]}, {"from_charge": "0", "to_charge": "−1", "above_valence_edge_in_hse06_ev": {"mean": 4.57, "standard_deviation": 0.47, "sites": 6}, "below_conduction_edge_in_hse06_ev": {"mean": 1.16, "standard_deviation": 0.53, "sites": 6}, "above_valence_edge_by_site_in_hse06_ev": [3.81, 4.92, 5.03, 4.37, 4.91, 4.4]}, {"from_charge": "−1", "to_charge": "0", "above_valence_edge_in_hse06_ev": {"mean": 1.55, "standard_deviation": 0.35, "sites": 6}, "below_conduction_edge_in_hse06_ev": {"mean": 4.18, "standard_deviation": 0.28, "sites": 6}, "above_valence_edge_by_site_in_hse06_ev": [1.74, 1.97, 1.05, 1.31, 1.79, 1.42]}, {"from_charge": "−1", "to_charge": "−2", "above_valence_edge_in_hse06_ev": {"mean": 5.65, "standard_deviation": 0.35, "sites": 6}, "below_conduction_edge_in_hse06_ev": {"mean": 0.08, "standard_deviation": 0.37, "sites": 6}, "above_valence_edge_by_site_in_hse06_ev": [5.63, 5.66, 5.27, 5.61, 6.3, 5.41], "notes_on_hse06": ["At 2 of the 6 sites it lies within the conduction band."]}, {"from_charge": "−2", "to_charge": "−1", "above_valence_edge_in_hse06_ev": {"mean": 2.81, "standard_deviation": 0.72, "sites": 6}, "below_conduction_edge_in_hse06_ev": {"mean": 2.92, "standard_deviation": 0.74, "sites": 6}, "above_valence_edge_by_site_in_hse06_ev": [3.35, 1.99, 2.14, 3.33, 3.66, 2.41]}], "u_by_charge_in_hse06_ev": {"0": {"mean": 1.45, "standard_deviation": 0.59, "sites": 6}, "−1": {"mean": 1.25, "standard_deviation": 0.67, "sites": 6}}, "states_in_hse06": [{"charge": "+1", "sites_by_where_its_carriers_lie": {"on or beside the defect": 6}, "sites_where_it_is_the_lowest_of_the_charges_tried_somewhere_in_the_gap": 6, "sites_by_unpaired_electrons": {"1": 6}, "sites_by_element_with_most_spin": {"Rh": 6}, "spin_on_the_added_Rh_where_the_state_has_unpaired_electrons": {"mean": 0.63, "standard_deviation": 0.06, "sites": 6}, "bonds_of_the_added_Rh": {"O": {"mean_number": 5.7, "mean_length_angstrom": 1.99}}, "formation_energy_in_r2scan_ev": {"mean": 6.12, "standard_deviation": 0.3, "sites": 6}}, {"charge": "0", "sites_by_where_its_carriers_lie": {"on or beside the defect": 6}, "sites_where_it_is_the_lowest_of_the_charges_tried_somewhere_in_the_gap": 6, "sites_by_unpaired_electrons": {"0": 5, "2": 1}, "sites_by_element_with_most_spin": {"Rh": 1}, "spin_on_the_added_Rh_where_the_state_has_unpaired_electrons": {"mean": 1.56, "sites": 1}, "bonds_of_the_added_Rh": {"O": {"mean_number": 5.3, "mean_length_angstrom": 2.04}}, "formation_energy_in_r2scan_ev": {"mean": 7.03, "standard_deviation": 0.32, "sites": 6}}, {"charge": "−1", "sites_by_where_its_carriers_lie": {"on or beside the defect": 6}, "sites_where_it_is_the_lowest_of_the_charges_tried_somewhere_in_the_gap": 6, "sites_by_unpaired_electrons": {"1": 6}, "sites_by_element_with_most_spin": {"Rh": 6}, "spin_on_the_added_Rh_where_the_state_has_unpaired_electrons": {"mean": 0.82, "standard_deviation": 0.03, "sites": 6}, "bonds_of_the_added_Rh": {"O": {"mean_number": 4.8, "mean_length_angstrom": 2.09}}, "formation_energy_in_r2scan_ev": {"mean": 9.28, "standard_deviation": 0.16, "sites": 6}}, {"charge": "−2", "sites_by_where_its_carriers_lie": {"on or beside the defect": 6}, "sites_where_it_is_the_lowest_of_the_charges_tried_somewhere_in_the_gap": 6, "sites_by_unpaired_electrons": {"0": 5, "2": 1}, "sites_by_element_with_most_spin": {"Rh": 1}, "spin_on_the_added_Rh_where_the_state_has_unpaired_electrons": {"mean": 1.7, "sites": 1}, "bonds_of_the_added_Rh": {"O": {"mean_number": 4.2, "mean_length_angstrom": 2.12}}, "formation_energy_in_r2scan_ev": {"mean": 12.63, "standard_deviation": 0.46, "sites": 6}}], "film": {"cells": 6, "atoms_in_a_cell": {"Al": 28, "Hf": 14, "O": 70}, "atoms_of_all_its_cells_by_number_of_bonds_in_r2scan": {"Al": {"4": 67, "5": 84, "6": 17}, "Hf": {"5": 4, "6": 35, "7": 39, "8": 6}, "O": {"2": 12, "3": 315, "4": 93}}, "density_in_r2scan_rvv10_g_per_cm3": 5.79, "static_dielectric_constant_in_r2scan": 13.41, "electronic_dielectric_constant_in_r2scan": 3.41, "gap_in_hse06_ev": 5.73, "gap_in_r2scan_ev": 4.59, "cells_found_to_trap_one_hole_stably_with_nothing_added_in_hse06": "6 of 6", "level_of_that_hole_above_valence_edge_in_hse06_ev": {"mean": 0.83, "standard_deviation": 0.22, "sites": 6}, "cells_found_to_trap_one_electron_stably_with_nothing_added_in_hse06": "6 of 6", "level_of_that_electron_above_valence_edge_in_hse06_ev": {"mean": 5.22, "standard_deviation": 0.3, "sites": 6}}, "run_times": ["a batch of r²SCAN relaxations in our DFT code, 109 runs (112 atoms): 14 to 934 s each on 16 vCPUs (AMD EPYC, Intel Xeon).", "a batch of r²SCAN single points in our DFT code, 6 runs (112 atoms): 10 to 14 s each on 16 vCPUs (AMD EPYC).", "a batch of HSE06 relaxations in our DFT code, 46 runs (112 atoms): 82 to 2,172 s each on 16 vCPUs (AMD EPYC).", "a batch of HSE06 single points in our DFT code, 12 runs (112 atoms): 27 to 1,589 s each on 16 vCPUs (AMD EPYC)."]}